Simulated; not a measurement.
{"formula": "Sr3Si2As4", "space_group": "C2/c", "property": "Seebeck coefficient against doping and temperature", "of": {"carriers": "holes"}, "method": {"name": "Boltzmann equation at a constant relaxation time, on HSE06's bands with spin–orbit coupling, as our own script fitted them to its levels and r²SCAN's", "program": "The DFT code and BoltzTraP2 26.3.1", "known_error": "In our only tests with gaps over 1 eV in r²SCAN, on three oxides and TiCoSb, whose gaps reach 2.2 eV, it fell short of all 14 measured coefficients, typically by a third. Our checks add no k-points between the lines that a note describes, so a value can occasionally be off by several times what they show, above all where many bands cross near an edge, as in a supercell."}, "notes": ["Each mass is that of one parabolic band with as many holes and the same conductivity or Seebeck coefficient.", "The values without an axis are for grains of all orientations side by side. In so low a symmetry the axes are the conductivity's principal ones, which are found anew at each doping and temperature.", "While one sign of carrier conducts, the coefficient depends on how the relaxation time changes with energy, and not on its length. The second set of values has scattering in proportion to the density of states, which in doped crystals missed measurements by more, nearly always falling short, and sometimes had the wrong sign.", "The highest power factor is sought among the dopings of 10¹⁷ to 10²¹ per cm³ that give the coefficient the carriers' own sign, and leave the Fermi level within 0.5 eV of the gap.", "Doping only moves the Fermi level in the static crystal's bands, which is crude at 10²¹ per cm³. Phonon drag and polarons are left out, and whether the crystal can be so doped or so heated isn't calculated.", "The remaining notes are on the crystal's structure and ground state.", "The gap in r²SCAN+rVV10 is typically 20 to 30% too narrow, by our tests."], "structure": {"cell": {"a": 9.197, "b": 16.824, "c": 7.373, "beta": 122.49}, "sites": [["Sr", "4e", 0, 0.0582, 0.25], ["Sr", "4e", 0, 0.5655, 0.25], ["Sr", "4e", 0, 0.8136, 0.25], ["Si", "8f", 0.1514, 0.3209, 0.3441], ["As", "8f", 0.245, 0.4334, 0.2523], ["As", "8f", 0.2467, 0.1968, 0.2816]], "relaxed_in": "r²SCAN+rVV10", "starting_structure": "a measured one from the Crystallography Open Database"}, "values": {"net_doping_per_cm3": [1e+18, 1e+19, 1e+20, 1e+21], "seebeck_coefficient_microvolt_per_K": {"300 K": [473, 286, 160, 59], "600 K": [640, 444, 260, 99], "900 K": [705, 508, 313, 132]}, "seebeck_coefficient_with_scattering_by_density_of_states_microvolt_per_K": {"300 K": [373, 181, 25, 26], "600 K": [508, 312, 128, 25], "900 K": [588, 392, 200, 48]}, "seebeck_coefficient_by_axis_microvolt_per_K": {"best conducting": {"300 K": [466, 278, 148, 49], "600 K": [624, 428, 244, 82], "900 K": [688, 490, 295, 113]}, "second": {"300 K": [507, 322, 196, 75], "600 K": [676, 479, 291, 119], "900 K": [730, 533, 337, 150]}, "third": {"300 K": [471, 286, 179, 76], "600 K": [668, 472, 289, 129], "900 K": [736, 541, 347, 165]}}, "conductivity_over_relaxation_time_1e18_per_ohm_m_s": {"300 K": [0.05, 0.48, 3.6, 21], "600 K": [0.028, 0.28, 2.5, 18], "900 K": [0.02, 0.19, 1.9, 14]}, "conductivity_over_relaxation_time_by_axis_1e18_per_ohm_m_s": {"best conducting": {"300 K": [0.11, 1.1, 7.7, 39], "600 K": [0.056, 0.56, 5.0, 31], "900 K": [0.036, 0.36, 3.4, 24]}, "second": {"300 K": [0.022, 0.22, 1.9, 16], "600 K": [0.017, 0.17, 1.6, 14], "900 K": [0.014, 0.14, 1.4, 12]}, "third": {"300 K": [0.017, 0.16, 1.2, 9.2], "600 K": [0.011, 0.11, 1.0, 8.4], "900 K": [0.0086, 0.086, 0.84, 7.4]}}, "undoped_seebeck_coefficient_microvolt_per_K": {"900 K": -466}, "undoped_seebeck_coefficient_with_scattering_by_density_of_states_microvolt_per_K": {"900 K": -648}, "undoped_seebeck_coefficient_by_axis_microvolt_per_K": {"best conducting": {"900 K": -801}, "second": {"900 K": -370}, "third": {"900 K": 84}}, "undoped_conductivity_over_relaxation_time_1e18_per_ohm_m_s": {"900 K": 0.00092}, "undoped_conductivity_over_relaxation_time_by_axis_1e18_per_ohm_m_s": {"best conducting": {"900 K": 0.0012}, "second": {"900 K": 0.001}, "third": {"900 K": 0.00053}}, "undoped_carriers_of_each_sign_per_cm3": {"900 K": 1.2e+16}, "fermi_level_below_the_valence_band_top_eV": {"300 K": [-0.07, -0.01, 0.07, 0.19], "600 K": [-0.24, -0.12, 0.01, 0.17], "900 K": [-0.44, -0.26, -0.08, 0.13]}, "conductivity_mass_in_electron_masses": {"300 K": [0.56, 0.59, 0.79, 1.3], "600 K": [1.0, 1.0, 1.1, 1.6], "900 K": [1.4, 1.4, 1.5, 2.0]}, "seebeck_mass_in_electron_masses": {"300 K": [0.85, 0.91, 1.4, 2.0], "600 K": [1.6, 1.6, 1.7, 1.8], "900 K": [1.7, 1.7, 1.8, 1.7]}, "highest_power_factor_over_relaxation_time_1e10_W_per_m_K2_s": {"300 K": 12, "600 K": 23, "900 K": 28}, "doping_at_that_power_factor_per_cm3": {"300 K": 3e+20, "600 K": 4e+20, "900 K": 5e+20}, "seebeck_coefficient_at_that_power_factor_microvolt_per_K": {"300 K": 115, "600 K": 163, "900 K": 182}, "gap_of_these_bands_eV": 1.47}, "ground_state": {"method": "r²SCAN+rVV10", "program": "dft", "energy_above_hull_meV_per_atom": 0, "magnetic_order": "none"}, "notes_on_the_results": {"notes": ["The bands are r²SCAN's, corrected by a fit to HSE06's own levels at 35 k-points. Near the edges the fit misses a point that is left out of it by about 2 meV, on average.", "The bands have a gap of 1.47 eV, against a gap of 1.18 eV in r²SCAN with spin–orbit coupling.", "Within 0.3 eV of their top, the valence bands have maxima at Γ (one valley), at a point near k = (0.5, 1, −0.22) (2 valleys, 0.10 eV lower) and at a point near k = (0.5, 1, −0.23) (2 valleys, 0.22 eV lower). Here k is in the reciprocal axes of the conventional cell. Valleys with a barrier of under 15 meV between them count as one. Where two bands cross, the interpolation can make the crossing look like a valley.", "The sums count the calculated bands' states within 1.2 eV of the band edges, with BoltzTraP2's limit on the Fermi function's argument (fd._FD_XMAX) set to 60. For the second set, our script finds the mean squared velocity at each energy in bins of 0.005 meV, on up to eight randomly shifted k-meshes.", "BoltzTraP2 interpolated the bands from 903 k-points that symmetry leaves distinct, and misses further points near the edges by about 1 meV. The crystal's lattice planes lie up to 8.4 Å apart, so each k-point near a band edge was put on a line of 12 across the zone, at right angles to those planes. As a check, the sums were repeated with lines of half as many, and with a Fourier series that is smoother from one line to the next, each time with other random shifts. That changes the given tables of Seebeck coefficients and conductivities by 2% or less, with a coefficient's size taken as at least 86 μV/K and at most 500.", "The undoped values hang on the gap, and the coefficient above all on the assumption that electrons and holes have the same relaxation time. At 900 K they hold only for a perfect crystal, since a real one's defects can outnumber so few carriers. At 300 and 600 K so few carriers cross the gap that they aren't given."]}, "run_times": {"this_property": ["r²SCAN single point (18 atoms, 3×3×3 k-mesh): 10 s on 4 vCPUs (AMD EPYC).", "r²SCAN single point (18 atoms, 90 k-points): 10 s on 16 vCPUs (AMD EPYC).", "r²SCAN single point with band energies (18 atoms, 3×3×3 k-mesh, bands at 66 k-points): 15 s on 16 vCPUs (AMD EPYC).", "r²SCAN single point with band energies (18 atoms, 3×3×3 k-mesh, bands at 5 k-points): 11 s on 4 vCPUs (AMD EPYC).", "r²SCAN+SOC single point with band energies, 8 runs (18 atoms, 3×3×3 k-mesh): from 15 s (bands at 5 k-points) to 80 s (bands at 67 k-points) on 16 vCPUs (AMD EPYC), summing to 7.2 min.", "Gaussian-process model of a hybrid's correction to the bands, 3 runs: 2 to 4 s each on 4 vCPUs (AMD EPYC), summing to 8 s.", "HSE06+SOC single point with band energies, 4 runs (18 atoms, 9 k-points, light settings): from 78 s (bands at 6 k-points) to 2.1 min (bands at 9 k-points) on 32 vCPUs (AMD EPYC), summing to 6.7 min.", "r²SCAN+SOC single point with band energies, 8 runs (18 atoms, 3×3×3 k-mesh): from 88 s to 5.6 min (both of those: bands at 71 k-points) on 16 vCPUs (Intel Xeon), summing to 24 min.", "BoltzTraP2, band interpolation and Boltzmann transport, 3 runs (18 atoms, 13 bands): from 7 s to 19 s (both of those: 903 irreducible k-points) on 4 vCPUs (AMD EPYC), summing to 35 s.", "BoltzTraP2, band interpolation and search for valleys (18 atoms, 13 bands, 342 irreducible k-points): 5 s on 4 vCPUs (AMD EPYC).", "Together these used 12 vCPU-hours."]}}